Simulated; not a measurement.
{"formula": "Y3RuI3", "space_group": "P2_1/m", "property": "relaxed structure and formation energy", "method": {"name": "r²SCAN+rVV10", "program": "our DFT code", "known_error": "On compounds with a large volume per atom in our tests, it missed measured formation enthalpies by 0.06 eV per atom and volumes by 1.7% on average. Its competing phases and elements may have used any of our builds. Put on one zero, their energies agreed within 0.13 meV per atom in nine of ten, but about one magnetic run in fifty ended in another state."}, "notes": ["A learned potential took the relaxation's first steps, and DFT finished it. No distortion of lower symmetry was looked for, except any that an order of spins or orbitals brings, so the crystal may be unstable against one.", "The values with spin–orbit coupling rest on a further run, with no atom moved. All the others leave it out. In our tests on six compounds, our DFT code and VASP differed by 0.01 eV per atom on average in the coupling's effect on the formation energy.", "The hull is built from a list of measured and predicted phases of these elements, in the same method. Most of those were relaxed by a learned potential and then loosely by DFT, which in a few left the potential's cell as it was.", "In our tests the cohesive energies of 22 transition metals missed by 0.4 eV per atom on average, and a compound carries its elements' errors in proportion.", "A label such as Y1 counts that element's sites, in the structure's order.", "Our list of phases has no other structure of this formula, so none was compared."], "caution": "Some of these results are doubtful; see the notes after them.", "values": {"formation_energy_eV_per_atom": -1.143, "energy_above_hull_meV_per_atom": 0, "cohesive_energy_eV_per_atom": 4.58, "band_gap_eV": 0.0, "states_at_fermi_level_per_eV_per_atom": 0.28, "unenhanced_sommerfeld_coefficient_mJ_per_K2_per_mol_of_atoms": 0.65, "density_g_per_cm3": 5.63, "volume_Å3_per_atom": 31.53, "magnetic_order": "none", "formation_energy_with_spin_orbit_eV_per_atom": -1.131, "band_gap_with_spin_orbit_eV": 0.0, "states_at_fermi_level_with_spin_orbit_per_eV_per_atom": 0.27, "dimensions_of_bonding": 3, "is_polar": false, "nearest_neighbours_Å": {"Y–Ru": 2.7, "Y–I": 3.11}, "neighbours": {"Y1": "1 Ru at 2.75 Å, 5 I (2 at 3.11, 2 at 3.19 and 1 at 3.44 Å) and 4 Y (2 at 3.66 and 2 at 3.70 Å)", "Y2": "3 Ru (2 at 2.70 and 1 at 2.82 Å), 3 I (1 at 3.24 and 2 at 3.32 Å) and 5 Y (1 at 3.47, 2 at 3.65 and 2 at 3.66 Å)", "Y3": "2 Ru at 2.77 Å (98° apart), 4 I (1 at 3.24, 1 at 3.36 and 2 at 3.41 Å) and 5 Y (1 at 3.47, 2 at 3.65 and 2 at 3.70 Å) [1 more Ru at 3.58 Å]", "Ru": "6 Y at 2.70 to 2.82 Å and 2 Ru at 3.22 Å", "I1": "4 Y (2 at 3.19, 1 at 3.24 and 1 at 3.44 Å)", "I2": "5 Y (2 at 3.32, 1 at 3.36 and 2 at 3.41 Å)", "I3": "3 Y (2 at 3.11 and 1 at 3.24 Å)"}, "lowest_mixture_of_other_formulas": [{"formula": "Y4RuI5", "space_group": "P4_2/nnm", "share_of_atoms": 0.857, "formation_energy_eV_per_atom": -1.27, "structure_is_from": "the Materials Project"}, {"formula": "Y3Ru2", "space_group": "I4/mmm", "share_of_atoms": 0.143, "formation_energy_eV_per_atom": -0.315, "structure_is_by_analogy": true}], "energy_above_that_mixture_meV_per_atom": -9}, "structure": {"cell": {"a": 8.703, "b": 4.197, "c": 12.126, "beta": 94.59}, "sites": [["Y", "2e", 0.1041, 0.25, 0.322], ["Y", "2e", 0.1303, 0.25, 0.873], ["Y", "2e", 0.7348, 0.25, 0.8924], ["Ru", "2e", 0.0564, 0.25, 0.0955], ["I", "2e", 0.1465, 0.25, 0.6068], ["I", "2e", 0.575, 0.25, 0.1356], ["I", "2e", 0.6362, 0.25, 0.629]], "relaxed_in": "r²SCAN+rVV10", "before_relaxation": {"source": "a calculated one from the Materials Project", "space_group": "P2_1/m", "cell": {"a": 8.819, "b": 4.239, "c": 12.252, "beta": 94}, "sites": [["Y", "2e", 0.101, 0.25, 0.3181], ["Y", "2e", 0.1307, 0.25, 0.8737], ["Y", "2e", 0.7399, 0.25, 0.8947], ["Ru", "2e", 0.0546, 0.25, 0.0942], ["I", "2e", 0.1432, 0.25, 0.6076], ["I", "2e", 0.5759, 0.25, 0.1337], ["I", "2e", 0.6439, 0.25, 0.6333]]}}, "notes_on_the_results": {"notes": ["The states at the Fermi level are averaged over about 0.1 eV. Its bands overlap so little that this average may be what gives it most of them, so they and the Sommerfeld coefficient are only rough.", "Through its 5 I, Y1 shares edges with 4 Y, and corners with 5 Y (Y–I–Y 69 to 171°). Through its 3 I, Y2 shares an edge with 1 Y, and corners with 9 Y (Y–I–Y 66 to 172°). Through its 4 I, Y3 shares edges with 3 Y, and corners with 8 Y (Y–I–Y 66 to 172°). That count leaves out Ru.", "The formation energy is relative to hcp Y (ferromagnetic in r²SCAN+rVV10, unlike the real metal; the moments lower that metal by about 40 meV per Y atom), hcp Ru and solid I₂.", "No lower state came from starting with parallel or opposed spins.", "It has no gap, as the valence and conduction bands overlap, by at least 0.09 eV.", "With spin–orbit coupling it has no gap, as the valence and conduction bands overlap by at least 0.09 eV. Without it there is none, as they overlap by at least 0.09 eV. The two overlaps come from different k-points, so a change in them needn't all be the coupling's."]}, "run_times": {"relaxation_and_ground_state": ["Our DFT code, r²SCAN+rVV10 single point (14 atoms, 24 k-points, spin-polarised): 51 s on 4 vCPUs (AMD EPYC).", "Our DFT code, r²SCAN+rVV10 single point, 10 runs: from 9 s (14 atoms, 72 k-points, light settings) to 71 s (28 atoms, 36 k-points, spin-polarised, light settings) on 16 vCPUs (AMD EPYC), summing to 4.7 min.", "Our DFT code, r²SCAN+rVV10 relaxation (14 atoms, 84 k-points, 7 steps): 23 s on 16 vCPUs (AMD EPYC).", "Our DFT code, r²SCAN+rVV10 single point with band energies, 3 runs (14 atoms, 120 k-points): from 16 s (bands at 39 k-points) to 38 s (bands at 30 k-points) on 16 vCPUs, summing to 87 s.", "Our DFT code, r²SCAN+rVV10 single point with density of states (14 atoms, 48 k-points, 384-point k-mesh for the density of states): 29 s on 16 vCPUs (AMD EPYC).", "Our DFT code, r²SCAN+rVV10+SOC single point with density of states (14 atoms, 48 k-points, 384-point k-mesh for the density of states): 7.1 min on 16 vCPUs (AMD EPYC).", "Our DFT code, r²SCAN+rVV10+SOC single point with band energies (14 atoms, 48 k-points, bands at 14 k-points): 34 s on 16 vCPUs (AMD EPYC).", "Together these used 4.0 vCPU-hours."]}}